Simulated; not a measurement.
{"formula": "ScCd2Sn", "space_group": "P4/mmm", "property": "Mössbauer parameters", "of": {"nucleus": "119Sn"}, "method": {"name": "r²SCAN", "program": "dft", "known_error": "In our tests its isomer shifts missed 27 measured ones by 0.12 mm/s on average, and its splittings were typically a quarter off, and too large for tin(II)."}, "notes": ["The parameters are for atoms at rest. Velocities are for the γ ray of 23.87 keV. The splitting has the sign of eQVzz, for the excited level's tabulated quadrupole moment Q of −132 mb (Stone, IAEA, INDC(NDS)-0833, 2021).", "The isomer shift is against CaSnO₃ or SnO₂, from the density at the nucleus by a straight line that is fitted to the measured shifts of 27 sites. How well it ranks similar crystals hasn't been tested.", "Spin–orbit coupling is left out, which can move the gradients at and beside Sn. In our tests it moved some heavy elements' by next to nothing, and Bi's in Bi₂Se₃ by over half."], "values": {"sites": {"Sn": {"isomer_shift_mm_per_s": 2.02, "quadrupole_splitting_mm_per_s": -1.79, "Vzz_1e21_V_per_m2": 21.6, "asymmetry": 0, "Vzz_axis": "along c"}}}, "structure": {"cell": {"a": 4.318, "c": 4.661}, "sites": [["Sc", "1a", 0, 0, 0], ["Cd", "2e", 0, 0.5, 0.5], ["Sn", "1c", 0.5, 0.5, 0]], "relaxed_in": "r²SCAN", "starting_structure": "a calculated one from the Open Quantum Materials Database"}, "ground_state": {"method": "r²SCAN", "program": "dft", "energy_above_hull_meV_per_atom": 0, "magnetic_order": "none"}, "notes_on_the_results": {"notes": ["By Löwdin's projections, Sn's valence shell holds 1.62 s and 3.62 p electrons, of which the p orbital along the axis of Vzz holds 1.12 electrons, and the two across it 1.25 each on average. These counts move charge from anions to cations, so they compare only between sites with like neighbours, and to about 0.03 electron. In our tests an imbalance of under 0.2 electron followed the gradient poorly. In a few test crystals an s electron was worth about +3.6 mm/s of shift, and a p electron −0.4."]}, "run_times": {"this_property": ["r²SCAN single point with electric field gradients (4 atoms, 11,552 k-points): 17 s on 16 vCPUs (Intel Xeon).", "r²SCAN single point with electric field gradients (4 atoms, 4,608 k-points): 35 s on 4 vCPUs (Intel Xeon).", "r²SCAN single point (4 atoms, 2,366 k-points): 19 s on 4 vCPUs (Intel Xeon).", "Together these used 8.1 vCPU-minutes."]}}